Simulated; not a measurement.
{"material": "amorphous HfO₂", "defect": "interstitial H", "method": "These results are calculated by density functional theory, in the hybrid HSE06 unless a key names another functional. The film is modelled by 6 periodic cells, with no surface, which were chosen from 12 for a low energy and a wide gap. First the learned potential PET-MAD-S 1.6 quenched them from the melt at about 70 K/ps, with springs to keep hot anions from pairing. r²SCAN then aged each by keeping whichever of over 100 local disturbances lowered it, and r²SCAN+rVV10 relaxed it to zero stress. Plain r²SCAN then relaxed its atoms once more. Each site is a random hollow of a cell. The film only relaxes about the defect, and isn't melted or annealed with it, so an impurity that was there during growth may be bonded otherwise. The search can move the defect by a bond or more, and to another place at each charge. Our plane-wave PAW DFT code relaxed each charge at fixed volume and spin, first in r²SCAN (500 eV) from distorted starts and from the neighbouring charges' structures, and then in HSE06 (450 eV) from the best of those, at Γ. Spin–orbit coupling and zero-point motion are left out. Charged cells have Kumagai and Oba's correction, and vertical levels that of Gake et al., both in our own code, with the film's dielectric constants from perturbation theory in r²SCAN, at Γ in one to three of its cells.", "known_error": "In our tests, mostly on vacancies, H and main-group guests in oxides and nitrides, a site's thermodynamic level in HSE06 moved by 0.05 eV in VASP at the same structures (root mean square), by 0.2 in a cell four times as large, and by 0.2 with 60% more starts, which moved a mean of six sites by 0.1. Most hardly moved, and a few by 1 eV or more. Those starts moved HSE06's vertical levels by 0.4 eV, and formation energies in both HSE06 and r²SCAN by 0.2, apart from two sites in Si₃N₄. Where we compared them, HSE06's gaps of such cells lay from about 1.5 eV under measured ones (SiO₂ and AlN) to about 1 over (Nb₂O₅), so whether a level near an edge is in a real film's gap isn't settled.", "check_against_measurements": "In HSE06, eleven vertical levels in amorphous oxides were 0.9 eV from measured absorption, photoemission and detrapping energies (root mean square), which misses our bar of 0.6, though an absorption also has the attraction that these leave out. The error in a change was 1.2 eV, against 2.1 for predicting none. HSE06's thermodynamic levels in two silicate glasses failed against redox potentials in melts: under 80% of pairs were in order, and changes were worse than predicting none. A melt compensates each charge and these cells don't, and the errors follow the defect's charge, by about 1 eV for each unit.", "definitions": "A level is the Fermi level at which two relaxed charges are equal in energy, whatever barrier lies between them. A vertical level keeps the atoms of its first charge, and has no attraction between electron and hole. Each method's edges are its own highest filled and lowest empty levels of the same cell with nothing added. They can be tail states, and they and the film's own traps can lie on the miscoordinated atoms that a fast quench leaves. U is the level at which a charge gains an electron less that at which it loses one. It is given only at sites where every carrier is on or beside the defect, so its mean needn't be the difference of the mean levels. A carrier counts as spread if under about half of it lies in a sphere of 15 atoms' volume. So small a cell can't hold a shallow, hydrogen-like state. A state with no unpaired electron is spin-restricted. Each method has its own state of each charge, which is the lowest that it found, except that one with a spread carrier has to be 0.7 eV lower to count, and one with a carrier trapped elsewhere 0.5 eV. Charges that weren't tried can be lower, as the film itself can trap further carriers. A bond is any contact within 0.45 Å of the covalent radii's sum that no third atom bridges at over 80°. Formation energies have the Fermi level at the method's own valence edge, and exchange atoms with H₂ molecules. They leave out what the glass itself gained, where undoing the defect shows a gain. An atom's spin or share is that in its Voronoi cell.", "charges_tried": ["+1", "0", "−1"], "site": "4 of 12", "place_angstrom": [7.13, 1.36, 6.69], "the_host_cells_atoms_by_number_of_bonds_in_r2scan": {"Hf": {"5": 1, "6": 12, "7": 23}, "O": {"2": 1, "3": 48, "4": 23}}, "structure_before_relaxing_made_from_the_r2scan_host": {"lattice_angstrom": [[10.731, 0.354, -0.204], [0.352, 11.184, -0.263], [-0.196, -0.263, 11.079]], "positions_angstrom": {"Hf1": [8.15, 4.39, 10.36], "Hf2": [6.52, 8.17, 0.96], "Hf3": [5.05, 9.75, 4.28], "Hf4": [5.68, 4.62, 1.51], "Hf5": [9.13, 2.59, 6.93], "Hf6": [9.93, 0.0, 9.22], "Hf7": [9.82, 0.9, 3.98], "Hf8": [9.76, 9.43, 1.29], "Hf9": [4.0, 7.22, 2.78], "Hf10": [4.37, 0.43, 7.4], "Hf11": [1.1, 4.89, 3.71], "Hf12": [6.21, 9.71, 9.57], "Hf13": [2.88, 9.16, 7.96], "Hf14": [6.88, 1.65, 9.15], "Hf15": [8.8, 4.62, 2.67], "Hf16": [0.75, 5.02, 8.54], "Hf17": [2.84, 2.95, 1.49], "Hf18": [4.22, 3.53, 9.6], "Hf19": [8.93, 1.56, 1.19], "Hf20": [5.09, 0.73, 1.25], "Hf21": [7.72, 10.66, 6.11], "Hf22": [0.79, 6.07, 0.69], "Hf23": [3.02, 6.62, 5.92], "Hf24": [1.5, 8.84, 3.81], "Hf25": [3.48, 6.77, 10.52], "Hf26": [1.32, 0.41, 6.57], "Hf27": [8.81, 7.66, 9.38], "Hf28": [3.44, 3.35, 5.3], "Hf29": [8.58, 8.11, 4.08], "Hf30": [6.67, 1.88, 3.67], "Hf31": [6.2, 4.93, 4.94], "Hf32": [9.03, 5.56, 6.01], "Hf33": [1.25, 0.03, 1.23], "Hf34": [10.7, 8.42, 6.75], "Hf35": [1.67, 1.64, 9.66], "Hf36": [5.88, 6.75, 8.15], "O37": [5.63, 9.95, 0.49], "O38": [5.1, 6.67, 1.01], "O39": [7.47, 6.11, 9.5], "O40": [10.81, 1.42, 2.28], "O41": [2.19, 3.48, 8.79], "O42": [7.95, 0.95, 5.09], "O43": [9.07, 11.05, 2.36], "O44": [10.54, 1.93, 5.62], "O45": [8.76, 2.49, 3.21], "O46": [7.03, 6.04, 6.59], "O47": [2.13, 6.72, 3.82], "O48": [0.91, 9.97, 7.49], "O49": [4.83, 2.74, 2.04], "O50": [7.5, 5.55, 1.09], "O51": [7.88, 6.13, 4.14], "O52": [3.53, 10.28, 5.97], "O53": [2.49, 0.38, 8.3], "O54": [5.38, 7.78, 9.98], "O55": [5.5, 0.1, 5.78], "O56": [1.67, 4.58, 1.75], "O57": [1.22, 2.21, 0.44], "O58": [6.34, -0.13, 8.14], "O59": [2.55, 7.16, 1.2], "O60": [5.06, 2.26, 8.2], "O61": [8.18, 8.28, 2.1], "O62": [4.12, 7.58, 7.42], "O63": [6.98, 1.55, 1.65], "O64": [10.22, 4.3, 7.11], "O65": [2.44, 3.2, 3.6], "O66": [2.91, 1.73, 6.24], "O67": [9.73, 9.28, 8.5], "O68": [1.78, 5.71, 10.11], "O69": [10.23, 11.03, 0.0], "O70": [3.05, 0.75, 1.72], "O71": [9.72, 6.76, 7.74], "O72": [7.91, 3.78, 5.74], "O73": [10.1, 5.19, 10.02], "O74": [3.5, 1.85, 10.62], "O75": [8.49, 0.78, 7.7], "O76": [9.36, 9.54, 5.64], "O77": [4.84, 5.41, 3.28], "O78": [4.58, 10.01, 8.48], "O79": [1.73, 8.3, 5.84], "O80": [1.09, 10.66, 4.57], "O81": [3.34, 9.27, 3.18], "O82": [6.86, 3.97, 3.11], "O83": [3.91, 4.5, 0.41], "O84": [5.89, 0.49, 10.49], "O85": [5.64, 8.46, 2.71], "O86": [1.08, 9.51, 1.84], "O87": [5.39, 2.95, 4.89], "O88": [10.1, 4.61, 4.29], "O89": [6.19, 3.38, 10.49], "O90": [7.15, 8.39, 8.21], "O91": [10.33, 7.99, -0.09], "O92": [2.65, 8.36, 9.71], "O93": [4.42, 7.64, 4.81], "O94": [6.98, 9.12, 4.89], "O95": [10.78, 1.75, 8.21], "O96": [1.06, -0.29, 10.27], "O97": [4.49, 5.06, 6.08], "O98": [8.91, 12.51, 9.95], "O99": [8.02, 9.16, -0.31], "O100": [4.52, 5.47, 9.13], "O101": [-0.42, 8.39, 3.39], "O102": [1.52, 6.6, 7.56], "O103": [5.43, 0.21, 3.24], "O104": [2.0, 4.79, 5.6], "O105": [8.94, 3.34, 11.97], "O106": [10.29, 6.02, 2.15], "O107": [8.04, 3.32, 8.59], "O108": [10.03, 7.14, 5.25], "H109": [7.13, 1.36, 6.69]}}, "gap_in_hse06_ev": 5.55, "gap_in_r2scan_ev": 4.42, "levels": [{"charges": "+1/0", "above_valence_edge_in_hse06_ev": 4.67, "below_conduction_edge_in_hse06_ev": 0.88, "above_valence_edge_in_r2scan_ev": 3.84, "notes_on_hse06": ["Here a carrier lies mainly on the film's atoms beyond the defect's first neighbours at charge 0, in a trap that the film has anyway or that the defect made."]}, {"charges": "0/−1", "above_valence_edge_in_hse06_ev": 2.19, "below_conduction_edge_in_hse06_ev": 3.36, "above_valence_edge_in_r2scan_ev": 1.34, "notes_on_hse06": ["Here a carrier lies mainly on the film's atoms beyond the defect's first neighbours at charge 0, in a trap that the film has anyway or that the defect made."]}, {"charges": "+1/−1", "above_valence_edge_in_hse06_ev": 3.43, "below_conduction_edge_in_hse06_ev": 2.12, "above_valence_edge_in_r2scan_ev": 2.59}], "vertical_levels": [{"from_charge": "−1", "to_charge": "0", "above_valence_edge_in_hse06_ev": 0.06, "below_conduction_edge_in_hse06_ev": 5.49}], "states_in_hse06": [{"charge": "+1", "unpaired_electrons": 0, "carriers": "on or beside the defect", "lowest_of_the_charges_tried_at_fermi_levels": "below 3.43 eV", "formation_energy_in_hse06_ev": -3.14, "formation_energy_in_r2scan_ev": -2.29, "correction_included_in_hse06_ev": 0.1, "bonds_of_the_added_H": "O at 0.96 Å", "unpaired_electrons_tried_in_either_method": [0], "starts": {"HSE06": 1, "r²SCAN": 21}, "largest_force_ev_per_angstrom": 0.034, "relaxed_positions_of_atoms_that_moved_over_0.15_angstrom": {"Hf3": [5.13, 9.96, 4.13], "Hf5": [9.38, 2.55, 7.15], "Hf26": [1.43, 0.29, 6.47], "Hf30": [6.62, 2.02, 3.64], "Hf31": [5.86, 5.3, 4.77], "O72": [7.96, 3.61, 5.87], "O77": [4.6, 5.26, 3.07], "O81": [3.38, 9.12, 3.4], "O82": [6.81, 4.12, 3.12], "O87": [5.36, 3.12, 4.85], "O93": [4.67, 7.04, 4.77], "O95": [10.75, 1.82, 8.45], "O97": [4.37, 4.96, 6.2], "H109": [7.2, 3.67, 6.47]}}, {"charge": "0", "unpaired_electrons": 1, "carriers": "some trapped elsewhere in the film", "formation_energy_in_hse06_ev": 1.53, "formation_energy_in_r2scan_ev": 1.56, "bonds_of_the_added_H": "O at 0.97 Å", "atoms_with_most_spin": [{"atom": "Hf14", "spin": 0.26, "from_the_added_atom_angstrom": 3.3, "bonds": "O at 2.05, O at 2.06, O at 2.10, O at 2.12, O at 2.12, O at 2.25 Å"}, {"atom": "Hf5", "spin": 0.22, "from_the_added_atom_angstrom": 2.5, "bonds": "O at 2.06, O at 2.07, O at 2.10, O at 2.10, O at 2.14, O at 2.19, O at 2.85 Å"}, {"atom": "H109", "spin": 0.11}], "unpaired_electrons_tried_in_either_method": [1], "starts": {"HSE06": 3, "r²SCAN": 25}, "largest_force_ev_per_angstrom": 0.014, "relaxed_positions_of_atoms_that_moved_over_0.15_angstrom": {"Hf3": [5.15, 9.96, 4.16], "Hf5": [9.2, 2.41, 7.12], "Hf13": [2.97, 9.13, 7.82], "Hf23": [2.98, 6.47, 5.92], "Hf31": [5.87, 5.27, 4.77], "O67": [9.9, 9.13, 8.59], "O72": [7.91, 3.61, 5.81], "O75": [8.91, 0.41, 7.56], "O77": [4.6, 5.25, 3.06], "O78": [4.72, 9.93, 8.35], "O81": [3.39, 9.12, 3.45], "O86": [1.14, 9.57, 1.97], "O93": [4.68, 7.0, 4.76], "O97": [4.37, 4.9, 6.17], "O98": [8.87, 12.33, 9.88], "O102": [1.49, 6.46, 7.52], "O107": [8.2, 3.31, 8.73], "H109": [7.1, 3.46, 6.33]}}, {"charge": "−1", "unpaired_electrons": 0, "lowest_of_the_charges_tried_at_fermi_levels": "above 3.43 eV", "formation_energy_in_hse06_ev": 3.72, "formation_energy_in_r2scan_ev": 2.89, "correction_included_in_hse06_ev": 0.08, "bonds_of_the_added_H": "Hf at 1.97, Hf at 1.98, Hf at 2.51 Å", "unpaired_electrons_tried_in_either_method": [0], "starts": {"HSE06": 1, "r²SCAN": 17}, "largest_force_ev_per_angstrom": 0.017, "relaxed_positions_of_atoms_that_moved_over_0.15_angstrom": {"Hf3": [5.17, 9.95, 4.21], "Hf5": [8.94, 2.54, 6.9], "Hf13": [2.96, 9.13, 7.82], "Hf23": [3.03, 6.45, 5.93], "Hf26": [1.16, 0.49, 6.7], "Hf31": [5.96, 5.12, 4.87], "O52": [3.86, 10.1, 5.94], "O55": [5.6, 0.31, 5.73], "O60": [4.92, 2.22, 8.25], "O66": [2.86, 1.58, 6.17], "O67": [9.85, 9.18, 8.58], "O75": [8.85, 0.52, 7.58], "O77": [4.64, 5.23, 3.1], "O81": [3.4, 9.11, 3.44], "O86": [1.15, 9.58, 1.99], "O87": [5.31, 3.02, 4.77], "O92": [2.66, 8.31, 9.57], "O93": [4.68, 6.95, 4.8], "O97": [4.38, 4.83, 6.2], "O98": [8.83, 12.33, 9.9], "O102": [1.46, 6.43, 7.51], "O107": [8.19, 3.28, 8.72], "H109": [7.06, 1.95, 7.14]}}]}